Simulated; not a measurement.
{"formula": "La4ZnGa3", "space_group": "I4/mmm", "property": "relaxed structure and formation energy", "method": {"name": "r²SCAN", "program": "dft", "known_error": "On alloys and other crystals with few anions or none in our tests, it missed measured formation enthalpies by 0.05 eV per atom and volumes by 1.5% on average. Its competing phases and elements may have used any of our builds. Put on one zero, their energies agreed within 0.13 meV per atom in nine of ten, but about one magnetic run in fifty ended in another state."}, "notes": ["A learned potential took the relaxation's first steps, and DFT finished it. No distortion of lower symmetry was looked for, except any that an order of spins or orbitals brings, so the crystal may be unstable against one.", "The hull is built from a list of measured and predicted phases of these elements, in the same method. Most of those were relaxed by a learned potential and then loosely by DFT, which in a few left the potential's cell as it was.", "The states at the Fermi level are averaged over about 0.1 eV.", "A label such as Ga1 counts that element's sites, in the structure's order.", "The formation energy is relative to double hcp La, hcp Zn and α-Ga.", "Our list of phases has no other structure of this formula, so none was compared."], "values": {"formation_energy_eV_per_atom": -0.553, "energy_above_hull_meV_per_atom": 50, "cohesive_energy_eV_per_atom": 3.77, "band_gap_eV": 0.0, "states_at_fermi_level_per_eV_per_atom": 0.87, "unenhanced_sommerfeld_coefficient_mJ_per_K2_per_mol_of_atoms": 2.04, "density_g_per_cm3": 6.42, "volume_Å3_per_atom": 26.85, "magnetic_order": "none", "dimensions_of_bonding": 3, "is_polar": false, "nearest_neighbours_Å": {"La–Ga": 3.25, "La–Zn": 3.27}, "neighbours": {"La": "6 Ga (2 at 3.25, 2 at 3.27 and 2 at 3.29 Å), 2 Zn at 3.27 Å and 6 La (4 at 3.76, 1 at 3.80 and 1 at 3.81 Å)", "Zn": "8 La at 3.27 Å", "Ga1": "8 La at 3.27 Å", "Ga2": "8 La (4 at 3.25 and 4 at 3.29 Å)"}, "shortest_distances_of_other_pairs_Å": {"Zn–Ga": 3.76, "Ga–Ga": 3.76}, "lowest_mixture_of_other_formulas": [{"formula": "LaGa", "space_group": "Cmcm", "share_of_atoms": 0.562, "formation_energy_eV_per_atom": -0.69, "structure_is_from": "the Materials Project"}, {"formula": "La5Ga3", "space_group": "P4/ncc", "share_of_atoms": 0.25, "formation_energy_eV_per_atom": -0.557, "structure_is_from": "the Materials Project"}, {"formula": "LaZn2", "space_group": "Imma", "share_of_atoms": 0.188, "formation_energy_eV_per_atom": -0.4, "structure_is_from": "the Materials Project"}], "energy_above_that_mixture_meV_per_atom": 50}, "structure": {"cell": {"a": 5.313, "c": 15.214}, "sites": [["La", "8g", 0, 0.5, 0.1251], ["Zn", "2a", 0, 0, 0], ["Ga", "2b", 0, 0, 0.5], ["Ga", "4e", 0, 0, 0.2478]], "relaxed_in": "r²SCAN", "before_relaxation": {"source": "a calculated one from the Alexandria database", "space_group": "I4/mmm", "cell": {"a": 5.308, "c": 15.238}, "sites": [["La", "8g", 0, 0.5, 0.1249], ["Zn", "2a", 0, 0, 0], ["Ga", "2b", 0, 0, 0.5], ["Ga", "4e", 0, 0, 0.2482]]}}, "notes_on_the_results": {"notes": ["The relaxed crystal is itself among the listed phases, one from Alexandria.", "No lower state came from starting with parallel or opposed spins."]}, "run_times": {"relaxation_and_ground_state": ["The learned potential PET-MAD, first guess at the structure, which DFT may not use (8 atoms): 11 s on 4 vCPUs (AMD EPYC).", "r²SCAN single point, 12 runs: from 7 s (8 atoms, 147 k-points, light settings) to 25 s (16 atoms, 100 k-points, spin-polarised, light settings) on 4 vCPUs (AMD EPYC), summing to 3.0 min.", "r²SCAN relaxation (8 atoms, 200 k-points, 4 steps): 14 s on 4 vCPUs (AMD EPYC).", "r²SCAN single point with band energies (8 atoms, 243 k-points, bands at 111 k-points): 8 s on 16 vCPUs (AMD EPYC).", "Together these used 16 vCPU-minutes."]}}